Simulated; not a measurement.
{"formula": "CuAu6Sb", "space_group": "P4/mmm", "property": "plasma frequency and Fermi velocity", "method": {"name": "r²SCAN", "program": "The DFT code and BoltzTraP2 26.3.1", "known_error": "In our tests on 28 metals, its plasma frequencies missed the measured ones by 13% in the median and were mostly too high, most of all in the magnets Fe and FeSn, at 1.7 and 2.6 times the measured."}, "notes": ["BoltzTraP2 interpolated the bands from 910 irreducible k-points. The sums over the Fermi surface are at 300 K, without spin–orbit coupling. The plasma frequency is Drude's, unscreened. All electrons are taken to have one mean free path λ, which isn't calculated. Correlations that make electrons heavier are left out."], "values": {"plasma_frequency_eV": 5.93, "rms_fermi_velocity_1e5_m_per_s": 8.56, "resistivity_times_mean_free_path_1e-16_ohm_m2": 12.6, "lowest_plasma_frequency_eV": 5.91, "highest_plasma_frequency_eV": 5.95, "resistivity_times_mean_free_path_along_best_axis_1e-16_ohm_m2": 12.3, "resistivity_times_mean_free_path_along_worst_axis_1e-16_ohm_m2": 12.8}, "structure": {"cell": {"a": 4.061, "c": 8.677}, "sites": [["Cu", "1a", 0, 0, 0], ["Au", "1c", 0.5, 0.5, 0], ["Au", "1d", 0.5, 0.5, 0.5], ["Au", "4i", 0, 0.5, 0.2278], ["Sb", "1b", 0, 0, 0.5]], "relaxed_in": "r²SCAN", "starting_structure": "a calculated one from the Alexandria database"}, "ground_state": {"method": "r²SCAN", "program": "dft", "energy_above_hull_meV_per_atom": 93, "magnetic_order": "none"}, "notes_on_the_results": {"notes": ["The plasma frequency is 5.91 eV in the ab plane and 5.95 along c, with a root mean square of 5.93. On their own k-mesh, these sums have 0.33 states per eV and atom at the Fermi level.", "The resistivity times λ is 12.8 × 10⁻¹⁶ Ω m² in the ab plane and 12.3 along c, with a harmonic mean of 12.6."]}, "run_times": {"this_property": ["r²SCAN single point with band energies, 2 runs (8 atoms, 294 k-points): 16 s (bands at 65 k-points) and 23 s (bands at 147 k-points) on 4 vCPUs (AMD EPYC).", "r²SCAN single point with band energies, 5 runs (8 atoms, 294 k-points): from 9 s (bands at 360 k-points) to 15 s (bands at 910 k-points) on 16 vCPUs (AMD EPYC), summing to 63 s.", "BoltzTraP2, band interpolation and Boltzmann transport, 4 runs (8 atoms, 4 bands): from 10 s (65 irreducible k-points) to 16 s (910 irreducible k-points) on 4 vCPUs (AMD EPYC), summing to 52 s.", "Together these used 23 vCPU-minutes."]}}